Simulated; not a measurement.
{"property": "capture of carriers at a defect's level", "host": "4H-SiC", "formula": "SiC", "space_group": "P6_3mc", "defect": "Hg on a site of Si", "symbol": "Hg_Si", "level": "(+1/0)", "lies_on": "the hexagonal site of Si", "series": ["Capture at the levels of Hg_Si in 4H-SiC", "Capture at the (+1/0) level of Hg_Si in 4H-SiC, alone and with a neighbouring defect", "Capture at the (+1/0) level of defects on a site of Si in 4H-SiC", "Capture at the (+1/0) level of Hg on a group-IV site, in several hosts"], "method": "Every value is calculated by DFT, and not measured, in our plane-wave PAW DFT code. Each is under its method's name: the screened hybrid HSE06; DD-r²SCAN, which is r²SCAN with a share of 1/ε∞ = 0.151 of unscreened exact exchange; the middle-range hybrid HISS; or plain r²SCAN, whose gap is too narrow. The cell has 160 sites, on r²SCAN's lattice, with a shifted 2×2×2 k-mesh and smooth cutoffs centred on 390 eV (HSE06, DD-r²SCAN, HISS and r²SCAN). Each charge's start came from a search of many sites, shapes and spins in r²SCAN and HSE06. HSE06 relaxed those starts. To find two states that a downhill path joins, one charge's structure is then given the other charge and relaxed. Each method relaxed both states at those spins, and followed each along the line through the minima, with closed shells kept unpolarised. Lower electronic states were searched for at both minima's structures, and not at the other points. The points take a looser SCF tolerance than the default, which moved a test's energy by under 0.2 meV. Where the carrier leaves its orbital on the defect, the difference of the two curves is extended as a straight line. Levels have Kumagai and Oba's correction (Phys. Rev. B 89, 195205), and count from that method's own band edges. The ions beyond the cell are added, as a second vibration that a point charge displaces, to the relaxation energies, Huang–Rhys factors, light, barriers and cross-sections. Cross-sections follow Alkauskas, Yan and Van de Walle (Phys. Rev. B 90, 075202), on each method's anharmonic curves. All take HSE06's electron–phonon coupling with the bands within 26 meV of the edge, uncorrected for the cell's charge, and a point charge's Sommerfeld factor at HSE06's harmonic mean mass. That analysis is by our own code. There is no spin–orbit coupling, dispersion term, vibrational entropy or narrowing of the gap by vibrations.", "lab_check": {"result": "This kind missed most of the marks that were set before it was compared with measurements. Only its levels passed. The figures are HSE06's, mostly for Si, Ge and GaN, and no gate oxide or silicon nitride was checked.", "levels": "Passed in HSE06 and DD-r²SCAN, and missed in the other two. 55 of 57 were found, and missed by 0.13 eV on average (10% of the gap), and by up to 0.67. DD-r²SCAN's missed by 0.13, HISS's by 0.18 and r²SCAN's by 0.28. Differences within a host missed by 0.14 eV, which is 90% of their mean size, though those over 0.2 eV had the right sign in 93% of pairs. The only three in oxides (Ga₂O₃ and ZnO) were all about 0.4 eV too shallow (34 to 71% of their depth). HSE06's gaps of GaN and AlN are 8% too narrow, and the other hybrids' 5 to 16% too wide. Oxides' gaps may be further off.", "relaxation_energies": "Missed. 20 were too large by 0.17 eV on average (53% of the measured mean), as an offset and not a factor, and the other hybrids' were larger still. In GaN about 0.07 eV of that comes from how the measured ones are defined. Changes within a host were good to 28%, and those over 0.1 eV had the right sign in 96% of pairs. Ten phonon energies were 37% too low, largely as they leave out the ions beyond the cell.", "light": "Missed. All 16 energies were too low, by 0.45 eV on average (17%; DD-r²SCAN's missed by 12% and HISS's by 11%) and by up to 1.3 in ZnO, though changes over 0.2 eV within a host all had the right sign. Ten widths in GaN were within 11% on average, but their order was unreliable.", "cross_sections": "Missed badly. 30 of 44 got a value. The 16 that release under three times their relaxation energy were off by a median factor of 10, and by up to 10⁵. The other 14 were off by a median factor of about 6,000, and by up to 10¹⁰ or more, nearly all too low, as were all 7 at attractive centres.", "barriers": "Missed. The cross-sections' own had a value for only 11, which missed by 0.02 eV on average, or as much as their size. Of the 16 classical barriers on the curves, 8 were under 0.1 eV, and the rest were 0.12 to 2.3 eV. So a high barrier or a small cross-section here doesn't show that the real capture is slow."}, "known_error": "A random sample, of 69 levels of 25 defects, was repeated in HSE06 in a cell about twice as large, at one k-point. In gaps over 2 eV the levels moved by 0.3% of the gap on average, the relaxation energies by 1.5% of their mean and the barriers by 5% of theirs. In narrower gaps those were 1.3%, 7% and 27%, the last mostly in a few cases. Cross-sections typically moved under twofold, but at worst by over 10⁵ (in Ge). By the later, fuller set of those repeats, about one in nine distances between the minima, and one in seven Huang–Rhys factors, moved by 10% or more. Searching 26 crossings in all coordinates changed their barriers by about 20% of their mean, and lowered 5 by over 0.1 eV. In a small cell, VASP's HSE06 repeated 172 sums of the two relaxation energies to 0.3% of their mean in the wider gaps, and to 0.5% in the narrower. In one more it ended in another electronic state, and was 55% higher. A barrier that rests on an extended curve is rough. Searching 47 defects again, with three times the random moves, found a state that was over 0.1 eV lower at 5 of their 154 stable charges (3%), all in oxides.", "definitions": "Q is the mass-weighted distance along the straight line from the higher charge's minimum (x = 0) to the lower's (x = 1). A charge's relaxation energy is its energy at the other's structure above its own minimum. Its phonon energy is from the cell's curvature along Q about that minimum, and its Huang–Rhys factor counts the phonons in its relaxation. A barrier on the curves is the least classical energy at which the two states meet, with the carrier at its band's edge. Tunnelling or a crossing off the line can make a real activation energy far lower, and a repulsive centre's field adds to it. Marcus's is (released − λ)²/4λ, for the mean relaxation energy λ, where the two are within twofold. A capture is inverted if it releases more than the final charge's relaxation energy. Light's energies are vertical ones, between the level and that band's edge. They're given where they lie in the gap and both charges keep the carrier on the defect, and don't show that it glows. A width is at half height, for a Gaussian. It takes one vibration along the line for all those in the cell, and so is narrower than they would give wherever soft and stiff ones both take part. A cross-section is for direct capture by many phonons alone, into one final structure, and is the coefficient over √(3kT/m), with the density-of-states mass. It leaves out capture through excited or hydrogen-like states, other vibrations, Auger capture and light, so a real one can be far larger. The carrier is taken to be in its band, though many oxides trap holes by themselves. A host's atom between the sites, with an empty site beside it, has sometimes just swung aside by about 1 Å, with its bonds whole. A small v is a vacancy.", "band_gap_eV": {"HSE06": 3.14, "DD-r²SCAN": 3.5, "HISS": 3.68, "r²SCAN": 2.61}, "level_above_valence_band_eV": {"HSE06": 0.53, "DD-r²SCAN": 0.71, "HISS": 0.79, "r²SCAN": 0.27}, "distance_between_the_minima_u½Å": {"HSE06": 1.1, "DD-r²SCAN": 1.11, "HISS": 1.21, "r²SCAN": 0.98}, "longest_move_of_an_atom_Å": {"HSE06": 0.06, "DD-r²SCAN": 0.06, "HISS": 0.07, "r²SCAN": 0.06}, "part_of_each_relaxation_energy_from_ions_beyond_the_cell_eV": 0.09, "states": [{"charge": 1, "net_spin_μB": 3, "structure_in_HSE06": "One Hg lies on a 4-fold site of Si, with 4 C at 2.18 to 2.19 Å.", "relaxation_energy_eV": {"HSE06": 0.26, "DD-r²SCAN": 0.27, "HISS": 0.3, "r²SCAN": 0.23}, "phonon_energy_meV": {"HSE06": 34, "DD-r²SCAN": 35, "HISS": 34, "r²SCAN": 35}, "Huang_Rhys_factor": {"HSE06": 5.8, "DD-r²SCAN": 6.0, "HISS": 6.8, "r²SCAN": 4.8}}, {"charge": 0, "net_spin_μB": 2, "structure_in_HSE06": "One Hg lies on a 4-fold site of Si, with 4 C at 2.12 to 2.20 Å.", "relaxation_energy_eV": {"HSE06": 0.28, "DD-r²SCAN": 0.29, "HISS": 0.32, "r²SCAN": 0.25}, "phonon_energy_meV": {"HSE06": 37, "DD-r²SCAN": 38, "HISS": 37, "r²SCAN": 38}, "Huang_Rhys_factor": {"HSE06": 5.9, "DD-r²SCAN": 6.1, "HISS": 7.0, "r²SCAN": 4.9}}], "electron_capture": {"reaction": "Hg_Si(+1) + e⁻ → Hg_Si(0)", "centre": "attractive", "energy_released_eV": {"HSE06": 2.61, "DD-r²SCAN": 2.79, "HISS": 2.89, "r²SCAN": 2.33}, "barrier_rests_on_an_extended_curve_in": "HSE06, DD-r²SCAN, HISS and r²SCAN", "barrier_on_the_curves_eV": {"HSE06": "over 2.5", "DD-r²SCAN": "over 2.5", "HISS": "over 2.5", "r²SCAN": "over 2.5"}, "Marcus's_barrier_eV": {"HSE06": "over 2.5", "DD-r²SCAN": "over 2.5", "HISS": "over 2.5", "r²SCAN": "over 2.5"}, "emitted_light_eV": {"HSE06": 2.33, "DD-r²SCAN": 2.5, "HISS": 2.57, "r²SCAN": 2.09}, "its_width_at_0_K_eV": {"HSE06": 0.31, "DD-r²SCAN": 0.32, "HISS": 0.33, "r²SCAN": 0.3}, "absorbed_light_that_frees_the_carrier_eV": {"HSE06": 2.87, "DD-r²SCAN": 3.06, "HISS": 3.19, "r²SCAN": 2.56}, "doubts_on_the_cross_section": "In HSE06 the capture releases over three times its relaxation energy, where one vibration gives far too little, and other routes usually take over. An attractive centre often captures much faster through its hydrogen-like states.", "direct_multiphonon_cross_section_at_300_K_cm²": {"HSE06": "under 1e-24", "DD-r²SCAN": "under 1e-24", "HISS": "under 1e-24", "r²SCAN": "under 1e-24"}, "in_HSE06": {"coupling_eV_per_u½Å": 0.019, "coupling_taken_at": "Hg_Si(0)", "Sommerfeld_factor_at_300_K": 9.5}}, "hole_capture": {"reaction": "Hg_Si(0) + h⁺ → Hg_Si(+1)", "centre": "neutral", "energy_released_eV": {"HSE06": 0.53, "DD-r²SCAN": 0.71, "HISS": 0.79, "r²SCAN": 0.27}, "barrier_on_the_curves_eV": {"HSE06": 0.08, "r²SCAN": 0.0}, "Marcus's_barrier_eV": {"HSE06": 0.06, "DD-r²SCAN": 0.17, "HISS": 0.19, "r²SCAN": 0.0}, "emitted_light_eV": {"HSE06": 0.27, "DD-r²SCAN": 0.44, "HISS": 0.49}, "its_width_at_0_K_eV": {"DD-r²SCAN": 0.3, "HISS": 0.31}, "absorbed_light_that_frees_the_carrier_eV": {"HSE06": 0.81, "DD-r²SCAN": 1.0, "HISS": 1.11, "r²SCAN": 0.52}, "doubts_on_the_cross_section": "The coupling along the line is very weak, as it is where symmetry forbids it, so other vibrations, or a band just past the edge, may carry the capture.", "direct_multiphonon_cross_section_at_300_K_cm²": {"HSE06": 2.4e-18, "DD-r²SCAN": 4.1e-19, "HISS": 2.8e-19, "r²SCAN": 7.8e-18}, "its_range_among_the_hybrids_in_decades": 0.9, "in_HSE06": {"coupling_eV_per_u½Å": 0.0012, "coupling_taken_at": "Hg_Si(+1)", "Sommerfeld_factor_at_300_K": 1.0, "coefficient_at_300_K_cm³_per_s": 2.2e-11, "cross_section_cm²": {"150 K": 2.7e-18, "450 K": 2.5e-18}, "its_activation_energy_near_300_K_eV": 0.0}}, "agreement_between_methods": {"the_level_lies": {"in the gap's lower half": "HSE06, DD-r²SCAN, HISS and r²SCAN"}, "the_lower_barrier_on_the_curves_is": {"the hole's": "HSE06, DD-r²SCAN, HISS and r²SCAN"}, "the_electron's_capture_is": {"inverted": "HSE06, DD-r²SCAN, HISS and r²SCAN"}, "the_hole's_capture_is": {"inverted": "HSE06, DD-r²SCAN, HISS and r²SCAN"}, "range_of_λ_among_the_hybrids_as_percent_of_its_mean": 14}, "atoms_in_HSE06": {"orbital_that_takes_the_carrier": "By Löwdin's projections at x = 0.5 and one k-point, which can make like atoms differ, it has 41% on C4 (mostly p), 10% on Hg1 (mostly p), 6% on C1 (mostly p) and 6% on C2 (mostly p), and 6% on the half of the atoms that is furthest from the defect.", "bonds_and_near_distances_that_change_most_Å_from_+1_to_0": ["C4–Hg1 2.185 → 2.118", "Si3–C4 1.863 → 1.826", "Si5–C4 1.863 → 1.828", "Si4–C4 1.863 → 1.828", "C2–Si2 1.865 → 1.838", "Si1–C1 1.865 → 1.838"], "columns": "atom | place at x = 0, in Å from the defect's middle | move to x = 1, in Å | moments at x = 0 and 1, in μB | Bader charges likewise", "nearest_atoms": ["Hg1 | 0.00 0.00 0.00 | -0.01 0.00 0.06 | 0.42 0.29 | 0.49 0.44", "C1 | 0.00 -2.05 -0.73 | 0.00 0.02 -0.03 | 0.34 0.29 | -2.23 -2.29", "C2 | -1.78 1.02 -0.73 | 0.02 -0.01 -0.03 | 0.34 0.29 | -2.23 -2.30", "C3 | 1.78 1.03 -0.73 | -0.02 -0.01 -0.02 | 0.34 0.31 | -2.23 -2.28", "C4 | 0.00 0.00 2.19 | 0.00 0.00 0.00 | 0.34 0.02 | -2.23 -2.51", "Si1 | 0.00 -1.80 -2.58 | 0.00 0.00 0.00 | 0.04 0.02 | 2.88 2.89", "Si2 | -1.56 0.90 -2.58 | 0.00 0.00 0.00 | 0.04 0.02 | 2.88 2.89", "Si3 | 1.58 0.91 2.57 | -0.03 -0.02 0.01 | 0.04 0.01 | 2.87 2.88", "Si4 | -1.58 0.91 2.57 | 0.04 -0.02 0.01 | 0.04 0.01 | 2.87 2.88", "Si5 | 0.00 -1.82 2.57 | 0.00 0.04 0.01 | 0.04 0.01 | 2.87 2.88"]}, "curves_in_HSE06": {"columns": "x | Q in u½Å | the cell's energy in eV above its own minimum, of Hg_Si(+1) | of Hg_Si(0). Brackets mark a point that the curve leaves out, as one charge's electrons are changing their state there or before it, and a dash one that wasn't obtained.", "points": ["-4.08 | -4.48 | 2.590 | –", "-2.96 | -3.25 | 1.392 | –", "-1.91 | -2.10 | 0.592 | –", "-0.91 | -1.00 | 0.136 | (0.446)", "0.00 | 0.00 | 0.000 | 0.190", "0.25 | 0.27 | 0.011 | 0.108", "0.50 | 0.55 | 0.042 | 0.048", "0.75 | 0.82 | 0.096 | 0.012", "1.00 | 1.10 | 0.171 | 0.000", "1.85 | 2.03 | 0.594 | 0.146", "2.71 | 2.98 | (1.291) | 0.612", "3.56 | 3.92 | (2.204) | 1.413", "4.43 | 4.87 | – | 2.615"]}, "host_crystal": {"primitive_cell_Å": ["3.0779 0.0000 0.0000", "-1.5390 2.6655 0.0000", "0.0000 0.0000 10.0772"], "supercell_matrix": [[0, 4, 0], [2, -1, -1], [-5, -2, 0]], "nearest_image_Å": 12.3, "means_over_directions_in_r²SCAN": {"optical_permittivity": 6.64, "static_permittivity": 10.0, "mean_longitudinal_optical_phonon_meV": 121}, "masses_of_one_band_and_valley_in_HSE06": {"electron": {"density_of_states": 0.35, "harmonic_mean": 0.34}, "hole": {"density_of_states": 1.6, "harmonic_mean": 0.68}}}, "run_times": ["HSE06 relaxation and search for lower electronic states in our DFT code, 3 runs (160 atoms): 24 to 65 s each on one H200.", "HSE06 in our DFT code: both charges' relaxations, the points of both curves, and the searches for lower electronic states (160 atoms): 186 s on one H200.", "HSE06 relaxation of the perfect supercell, and band edges in the primitive cell, in our DFT code (160 atoms): 12 s on one H200.", "HSE06 electron–phonon couplings with the band edges in our DFT code (160 atoms): 139 s on one H200.", "DD-r²SCAN in our DFT code: both charges' relaxations, the points of both curves, and the searches for lower electronic states (160 atoms): 233 s on one H200.", "DD-r²SCAN relaxation of the perfect supercell, and band edges in the primitive cell, in our DFT code (160 atoms): 15 s on one H100.", "HISS in our DFT code: both charges' relaxations, the points of both curves, and the searches for lower electronic states (160 atoms): 271 s on one H200.", "HISS relaxation of the perfect supercell, and band edges in the primitive cell, in our DFT code (160 atoms): 33 s on one H200.", "r²SCAN in our DFT code: both charges' relaxations, the points of both curves, and the searches for lower electronic states (160 atoms): 639 s on 32 vCPUs (AMD EPYC).", "r²SCAN relaxation of the perfect supercell, and band edges in the primitive cell, in our DFT code (160 atoms): 17 s on 32 vCPUs (AMD EPYC)."]}